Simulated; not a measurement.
{"material": "amorphous Zr₀.₆Al₀.₄O₁.₃₁N₀.₃₃ on GaN", "family": "amorphous insulators on GaN and silicon carbide", "design": {"channel": "GaN", "host": "Zr", "guest": "Al", "share": 0.4, "nitrogen": 0.2}, "what": "one cell of amorphous Zr₀.₆Al₀.₄O₁.₃₁N₀.₃₃", "formula": "Al17Zr25N13O56", "method": "Quenched from the melt with the learned potential PET-MAD, which also gave the vibrations, and relaxed with its cell in r²SCAN (our DFT code). The gap with vibrations is from one snapshot, so its difference from the gap at rest is noisy. A gap is at Γ. It passes over one filled level for every 20 anions, and up to as many empty ones that are spread over fewer than ten atoms. The optical permittivity is from r²SCAN in VASP.", "check_against_measurements": {"summary": "Barriers for holes were compared with 18 photoemission values from three groups, mostly of simple oxides on GaN. A change of insulator within one group's values was 0.63 eV off, against 1.03 eV for predicting no change, but among the metal oxides alone it was hardly better than predicting no change. Barriers for electrons failed the same check (1.6 eV off, no better than no change), and oxynitrides, the interface's own dipole and the other properties are unchecked.", "properties": {"barrier for holes": {"bar": "missed, with an error in a change of 0.63 eV, where 0.5 was allowed and predicting no change gives 1.03", "least_change_taken_as_resolved": "0.65 eV"}}, "failed": {"barrier for electrons": "an error in a change of 1.63 eV, against a bar of 0.50 and 1.60 for predicting no change"}}, "known_limit": "Against 12 measured cases on GaN and SiC, ten of this method's conduction edges were within about 0.8 eV, as often high as low. MgO's was about 3 eV too low, and that of an oxide of Al and Ti 1.5 eV too high. So a change in the barrier for electrons between insulators was no better than predicting none.", "caveats": ["By our own rule, a cell is partly crystallised if its cations' strongest Bragg peak is over half a perfect crystal's. Glassy ones have 0.15 to 0.4 of it, and some lie between.", "The hybrid's gaps of these glasses can miss those of real films by about 2 eV either way. Silica's is 9.9 eV against a measured 8.9 (Afanas'ev and Stesmans, 2000), and MgO's barriers on GaN are 2.3 eV for holes and 0.1 for electrons, against a measured 1.2 and 2.8 (Supardan and colleagues, 2019)."], "quench_ps": 13.8, "partly_crystallised": false, "density_g_cm3": 4.399, "optical_permittivity_zz": 4.141, "gap_ev": {"r2scan": 3.713, "hse06": 4.578, "dielectric_dependent_pbe0": 5.259, "dielectric_dependent_pbe0_with_vibrations": 5.205}, "cations": {"Al": {"anions_around": 4.235, "median_bond_angstrom": 1.804}, "Zr": {"anions_around": 6.08, "median_bond_angstrom": 2.138}}, "largest_force_left_ev_angstrom": 0.02, "structure_from_learned_potential": {"lattice_angstrom": [[11.298, 0.0, 0.0], [0.0, 11.298, 0.0], [0.0, 0.0, 11.298]], "sites_fractional": [["Al", 0.5884, 0.804, 0.8754], ["N", 0.7487, 0.4865, 0.261], ["N", 0.5066, 0.7077, 0.1674], ["Zr", 0.1336, 0.9347, 0.237], ["Zr", 0.3597, 0.4354, 0.4183], ["Zr", 0.3048, 0.9094, 0.9594], ["Zr", 0.1134, 0.6861, 0.9679], ["N", 0.8055, 0.7203, 0.2258], ["O", 0.5034, 0.1119, 0.5629], ["O", 0.7584, 0.3664, 0.9114], ["Zr", 0.6967, 0.0237, 0.9668], ["N", 0.9512, 0.7693, 0.9466], ["Zr", 0.6426, 0.6596, 0.289], ["O", 0.6865, 0.6587, 0.7184], ["Zr", 0.6451, 0.5158, 0.8712], ["O", 0.7136, 0.654, 0.4711], ["O", 0.0445, 0.9179, 0.3952], ["O", 0.3445, 0.9686, 0.1325], ["O", 0.1212, 0.9434, 0.8486], ["O", 0.5103, 0.9023, 0.9758], ["Zr", 0.2461, 0.8778, 0.4829], ["O", 0.0977, 0.5923, 0.1367], ["O", 0.1322, 0.4815, 0.6542], ["O", 0.4539, 0.5257, 0.8383], ["O", 0.2038, 0.7817, 0.3194], ["O", 0.6906, 0.9287, 0.1223], ["Zr", 0.1992, 0.4492, 0.1758], ["O", 0.5992, 0.6717, 0.9497], ["Al", 0.4183, 0.2192, 0.6355], ["O", 0.0964, 0.7146, 0.7662], ["Zr", 0.7411, 0.3383, 0.1011], ["N", 0.7856, 0.9855, 0.3403], ["O", 0.8236, 0.568, 0.8697], ["Zr", 0.6507, 0.2424, 0.8127], ["Zr", 0.8527, 0.7205, 0.7858], ["Zr", 0.7857, 0.0006, 0.7101], ["Zr", 0.9878, 0.9336, 0.9828], ["Al", 0.9256, 0.0058, 0.4255], ["Al", 0.1215, 0.3873, 0.9013], ["O", 0.4132, 0.8702, 0.5392], ["N", 0.8695, 0.0539, 0.8946], ["O", 0.875, 0.0548, 0.5615], ["N", 0.8589, 0.2142, 0.1634], ["Al", 0.0751, 0.8626, 0.7224], ["O", 0.785, 0.4212, 0.5074], ["O", 0.6551, 0.9188, 0.5856], ["Zr", 0.6587, 0.3857, 0.3746], ["Al", 0.0119, 0.2088, 0.23], ["O", 0.4608, 0.2329, 0.7887], ["O", 0.7339, 0.8562, 0.849], ["O", 0.1916, 0.3427, 0.031], ["Al", 0.8114, 0.8816, 0.2173], ["Al", 0.8486, 0.5688, 0.5015], ["O", 0.8877, 0.4553, 0.077], ["Al", 0.4708, 0.3597, 0.1495], ["O", 0.4992, 0.0522, 0.29], ["N", 0.3595, 0.3171, 0.2853], ["Al", 0.1323, 0.656, 0.3846], ["N", 0.7048, 0.202, 0.4194], ["O", 0.0671, 0.3534, 0.2674], ["O", 0.6107, 0.4058, 0.7278], ["O", 0.5717, 0.4409, 0.0317], ["Zr", 0.1511, 0.3075, 0.6399], ["Zr", 0.3365, 0.2496, 0.9232], ["O", 0.1641, 0.9465, 0.6274], ["O", 0.9529, 0.9372, 0.1637], ["O", 0.5895, 0.8388, 0.3456], ["Zr", 0.8404, 0.2414, 0.5422], ["O", 0.653, 0.1908, 0.9916], ["Zr", 0.4361, 0.62, 0.0194], ["Al", 0.9039, 0.4497, 0.9236], ["N", 0.2992, 0.7265, 0.9596], ["O", 0.1458, 0.8686, 0.063], ["O", 0.231, 0.5383, 0.3425], ["O", 0.1402, 0.1193, 0.1971], ["O", 0.2037, 0.3489, 0.472], ["Zr", 0.5132, 0.8852, 0.1754], ["O", 0.9972, 0.3245, 0.5348], ["Al", 0.8001, 0.145, 0.2967], ["Al", 0.0648, 0.4083, 0.4179], ["O", 0.0544, 0.5239, 0.9105], ["Al", 0.4709, 0.4768, 0.6908], ["N", 0.6248, 0.053, 0.7947], ["Al", 0.0803, 0.6218, 0.6417], ["O", 0.4684, 0.5936, 0.5877], ["O", 0.9506, 0.1548, 0.3691], ["O", 0.341, 0.9693, 0.7846], ["O", 0.2331, 0.3468, 0.8059], ["Zr", 0.6173, 0.0122, 0.4248], ["O", 0.922, 0.8706, 0.7007], ["O", 0.2463, 0.1102, 0.9134], ["Zr", 0.4866, 0.9726, 0.6864], ["O", 0.3656, 0.4819, 0.1151], ["O", 0.5237, 0.5036, 0.3663], ["O", 0.2753, 0.165, 0.6501], ["N", 0.9898, 0.5599, 0.3941], ["Zr", 0.3428, 0.1322, 0.2423], ["O", 0.0678, 0.1587, 0.733], ["N", 0.8032, 0.2054, 0.7158], ["Al", 0.2013, 0.0597, 0.753], ["O", 0.2642, 0.0106, 0.3608], ["O", 0.4128, 0.3666, 0.5879], ["Al", 0.9361, 0.1839, 0.8159], ["O", 0.9835, 0.3187, 0.8787], ["O", 0.6024, 0.3035, 0.2175], ["O", 0.1556, 0.7082, 0.5312], ["Zr", 0.5845, 0.7231, 0.5882], ["O", 0.9212, 0.6256, 0.6299], ["O", 0.5133, 0.804, 0.7422], ["Zr", 0.9033, 0.5722, 0.2168], ["O", 0.4113, 0.2245, 0.0817]]}, "structure_after_r2scan": {"lattice_angstrom": [[11.159, -0.057, -0.028], [-0.057, 11.305, 0.06], [-0.028, 0.06, 11.424]], "sites_fractional": [["Al", 0.5875, 0.8018, 0.8731], ["N", 0.7496, 0.4889, 0.2617], ["N", 0.5082, 0.7085, 0.168], ["Zr", 0.134, 0.9337, 0.2365], ["Zr", 0.36, 0.4351, 0.4179], ["Zr", 0.3081, 0.9111, 0.9599], ["Zr", 0.1137, 0.6854, 0.9691], ["N", 0.8061, 0.7223, 0.2288], ["O", 0.5053, 0.1143, 0.5646], ["O", 0.7576, 0.3649, 0.9114], ["Zr", 0.6952, 0.0218, 0.9647], ["N", 0.951, 0.7688, 0.946], ["Zr", 0.642, 0.6602, 0.2925], ["O", 0.6841, 0.6586, 0.7192], ["Zr", 0.643, 0.5133, 0.871], ["O", 0.7134, 0.6559, 0.4733], ["O", 0.0468, 0.9209, 0.3968], ["O", 0.3496, 0.9723, 0.13], ["O", 0.121, 0.9423, 0.848], ["O", 0.5116, 0.8993, 0.9742], ["Zr", 0.2415, 0.8787, 0.4824], ["O", 0.0977, 0.5929, 0.1358], ["O", 0.1301, 0.4807, 0.6593], ["O", 0.4524, 0.5233, 0.8364], ["O", 0.1999, 0.7809, 0.3185], ["O", 0.6913, 0.9302, 0.1228], ["Zr", 0.1985, 0.4496, 0.1752], ["O", 0.6001, 0.67, 0.9483], ["Al", 0.4189, 0.2198, 0.6357], ["O", 0.0934, 0.7137, 0.7651], ["Zr", 0.7415, 0.3352, 0.0991], ["N", 0.7854, 0.9853, 0.3415], ["O", 0.8241, 0.5662, 0.8672], ["Zr", 0.651, 0.2409, 0.8113], ["Zr", 0.8524, 0.7183, 0.7838], ["Zr", 0.7857, 0.9985, 0.7092], ["Zr", 0.988, 0.9328, 0.983], ["Al", 0.9262, 0.0067, 0.4277], ["Al", 0.1242, 0.3882, 0.9003], ["O", 0.4119, 0.8736, 0.5383], ["N", 0.8696, 0.0536, 0.8952], ["O", 0.8742, 0.0552, 0.5613], ["N", 0.8586, 0.2143, 0.1658], ["Al", 0.0758, 0.8621, 0.7237], ["O", 0.7828, 0.42, 0.5042], ["O", 0.6546, 0.9189, 0.5867], ["Zr", 0.6581, 0.383, 0.3709], ["Al", 0.0136, 0.2083, 0.2318], ["O", 0.4603, 0.2307, 0.7875], ["O", 0.7347, 0.8542, 0.8469], ["O", 0.194, 0.3459, 0.0305], ["Al", 0.8112, 0.8837, 0.2196], ["Al", 0.8477, 0.5684, 0.5004], ["O", 0.8853, 0.4564, 0.0759], ["Al", 0.47, 0.3611, 0.1491], ["O", 0.502, 0.0537, 0.2903], ["N", 0.3602, 0.3175, 0.2863], ["Al", 0.1327, 0.6537, 0.3852], ["N", 0.7038, 0.1998, 0.4177], ["O", 0.0673, 0.353, 0.2688], ["O", 0.6101, 0.4058, 0.7279], ["O", 0.5704, 0.44, 0.0314], ["Zr", 0.1514, 0.3085, 0.6407], ["Zr", 0.3392, 0.2504, 0.9236], ["O", 0.1645, 0.9462, 0.6282], ["O", 0.9539, 0.9368, 0.1637], ["O", 0.5875, 0.8389, 0.345], ["Zr", 0.8394, 0.2408, 0.5422], ["O", 0.6515, 0.1876, 0.9892], ["Zr", 0.438, 0.6219, 0.0224], ["Al", 0.9045, 0.4494, 0.9244], ["N", 0.3004, 0.7275, 0.9604], ["O", 0.1485, 0.8719, 0.0627], ["O", 0.2317, 0.5385, 0.3405], ["O", 0.1425, 0.1204, 0.1999], ["O", 0.2031, 0.3523, 0.4739], ["Zr", 0.5147, 0.8867, 0.1778], ["O", 0.9968, 0.3246, 0.5344], ["Al", 0.7996, 0.1441, 0.2974], ["Al", 0.0635, 0.4077, 0.4166], ["O", 0.0564, 0.5238, 0.9119], ["Al", 0.4693, 0.4776, 0.69], ["N", 0.6238, 0.051, 0.7941], ["Al", 0.0805, 0.6214, 0.6422], ["O", 0.4657, 0.5944, 0.5874], ["O", 0.9513, 0.1555, 0.3698], ["O", 0.3412, 0.9702, 0.7866], ["O", 0.2348, 0.3444, 0.8065], ["Zr", 0.6159, 0.013, 0.4263], ["O", 0.9214, 0.8704, 0.7004], ["O", 0.247, 0.1112, 0.9124], ["Zr", 0.4845, 0.9723, 0.6856], ["O", 0.3669, 0.4847, 0.1186], ["O", 0.526, 0.5048, 0.3671], ["O", 0.2743, 0.1646, 0.6486], ["N", 0.9884, 0.5589, 0.3937], ["Zr", 0.3442, 0.1336, 0.2411], ["O", 0.0676, 0.1591, 0.7342], ["N", 0.8035, 0.204, 0.7154], ["Al", 0.2013, 0.0604, 0.7534], ["O", 0.2678, 0.0066, 0.3572], ["O", 0.4114, 0.3673, 0.5888], ["Al", 0.9363, 0.1845, 0.8167], ["O", 0.9837, 0.3193, 0.8788], ["O", 0.6028, 0.3034, 0.2154], ["O", 0.1569, 0.7056, 0.5301], ["Zr", 0.5835, 0.7238, 0.5895], ["O", 0.9198, 0.6248, 0.6282], ["O", 0.5109, 0.8039, 0.7413], ["Zr", 0.9027, 0.5743, 0.215], ["O", 0.4098, 0.2268, 0.0834]]}, "run_times": ["r²SCAN and HSE06 on the channel's crystal in our DFT code (4 atoms): 11 s on 16 vCPUs (Intel Xeon).", "melt, quench and vibrations of the glass with PET-MAD, 6 runs (111 atoms): 1,572 to 2,628 s each on 4 vCPUs (AMD EPYC).", "r²SCAN relaxation of the glass in our DFT code, 6 runs (111 atoms): 192 to 548 s each on 16 vCPUs (Intel Xeon).", "levels of the glass in our DFT code, once with HSE06 and twice with dielectric-dependent PBE0, 6 runs (111 atoms): 330 to 561 s each on 16 vCPUs (Intel Xeon).", "melt and quench of the insulator on the channel with PET-MAD, 10 runs (295 atoms): 1,022 to 1,912 s each on 16 vCPUs (AMD EPYC).", "r²SCAN relaxation of the stack in our DFT code, 10 runs (385 atoms): 374 to 1,370 s each on 16 vCPUs (AMD EPYC, Intel Xeon)."]}